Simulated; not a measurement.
{"material": "amorphous SiO₂/largely crystalline HfO₂ with an oxide layer of 75% Sc and 25% Ag", "family": "dipole layers between amorphous silica and largely crystalline hafnia", "design": {"dopant": "Sc", "codopant": "Ag", "share": 25}, "added_cations_1e14_per_cm2": {"Ag": 1.81, "Sc": 5.44}, "method": "Learned potentials made this structure. NEP89 quenched the two films, and PET-MAD relaxed them, and then, with every mass set to 25 u, melted the middle of the stack at 5000 K, held it at 3200 K for 4.5 ps, cooled it to 1400 K in 9 ps and then to 100 K, and relaxed it. r²SCAN at 500 eV (PAW, Γ point, dipole correction) then relaxed it for up to 12 steps, towards 0.12 eV/Å. Atoms tagged 0 stayed where the potentials put them, and those tagged 2 moved as one body. The undoped stacks' and crystalline oxides' values were calculated beforehand in the DFT code, with the same PAW files. A threshold shift is the vacuum step of a blank, which is the same stack with a layer of HfO₂, less this stack's.", "check_against_measurements": "This method missed its check: for six elements, differences between mean shifts were 0.32 V off, where 0.25 was allowed and predicting no change gives 0.44. That supports a large change's direction, and not its size. The other quantities are unchecked. No measured shift was compared for Ag. Measured with Sc alone, in other stacks: −0.05 V for a whole film of its oxide, with fixed charge taken out (Adachi et al., ECS Transactions 11(4), 157, 2007).", "limits": "There is no silicon channel, gate metal or fixed charge, and the layer was put at the interface by hand. The potentials have no explicit long-range electrostatics. PET-MAD's energies favour large dipoles more than r²SCAN's do, so it probably exaggerates differences between layers. The slab's free faces can set its gap. The melt's height is fixed by an assumed volume for each oxide, which the added thickness mostly repeats.", "note": "This is one small glass. Its step scatters from glass to glass by 0.6 to 1.2 V, depending on the layer, so only the mean of many is a prediction. A state's shares are as the DFT code divides it among the atoms, and another division would give other shares.", "zero_of_the_shifts": "The blank only adds HfO₂ to HfO₂, which should shift nothing, yet its vacuum step lies 0.26 ± 0.05 V from that of the stack with no layer, for an unknown cause. So the zero of these shifts is unsure by about that much, and those from the blank were mostly more negative than the measured ones.", "threshold_shift_of_all_cells_V": {"mean": -0.388, "standard_error": 0.074, "cells": 125, "mean_from_the_stack_with_no_layer": -0.122}, "r2SCAN": {"vacuum_step_hafnia_less_silica_eV": -1.397, "slab_gap_eV": 3.624, "highest_filled_state_shares": {"O": 0.44, "Si": 0.01, "Hf": 0.01, "Sc": 0.01, "Ag": 0.53}, "lowest_empty_state_shares": {"O": 0.46, "Si": 0.02, "Hf": 0.08, "Sc": 0.08, "Ag": 0.36}, "threshold_shift_V": -0.602, "largest_force_left_eV_per_angstrom": 0.449, "dopants": {"Ag": {"effective_coordination_number": 4.01, "oxygen_bond_angstrom": 2.456, "share_of_its_oxygens_on_Si": 0.56, "share_of_its_oxygens_on_Hf": 0.78}, "Sc": {"effective_coordination_number": 4.98, "oxygen_bond_angstrom": 2.089, "share_of_its_oxygens_on_Si": 0.32, "share_of_its_oxygens_on_Hf": 0.79}}, "Si_O_Si_bridges": 42, "oxygens_on_one_Si": 12, "O_O_bonds": 0}, "HSE06_on_that_structure": {"vacuum_step_hafnia_less_silica_eV": -1.516, "slab_gap_eV": 4.843}, "structure_from_the_learned_potentials": {"cell_angstrom": [10.5, 10.5, 29.0], "elements": "O O O O Si O O Si O O O Si O O Si O O Si O O O O O O O O O O Si O Si O Si O O Si O Si O O O O Si O Si O O Si O O Si Si Si O O Si O O O O O Si Si O Si Si O Si Si Si O O O O O O O O O O O Hf Hf O Hf Hf O O O O O O O O O O O O O Hf O Hf O Hf O O O Hf O O O O Hf O O O O O Hf O Hf O Hf Hf Hf Hf Hf Hf Hf Hf O O O Hf Hf O O Hf O O O Hf O Hf O Sc O O O Sc O Sc O O O Ag Sc O O Sc Ag Sc", "tags": "101111010100111100110011010010011000100010010101010101110000000101001001112111112221212111222121222222121211122211112212112111112122122222221112111111111111111111", "positions_angstrom": [[1.199, 2.049, 9.944], [8.316, 8.392, 5.577], [4.909, 5.554, 13.928], [1.877, 9.344, 12.328], [2.606, 9.796, 13.725], [8.648, 5.131, 12.465], [6.318, 6.711, 5.399], [5.784, 10.21, 13.504], [1.421, 1.264, 5.653], [3.529, 9.736, 10.295], [6.534, 1.057, 6.078], [5.37, 5.598, 6.09], [2.677, 5.895, 12.558], [3.424, 3.344, 13.38], [7.029, 8.795, 11.096], [1.328, 4.661, 10.685], [9.181, 1.003, 5.719], [1.27, 0.757, 8.95], [6.626, 9.993, 12.128], [0.072, 2.853, 12.24], [0.269, 9.429, 5.854], [5.67, 9.144, 5.886], [7.569, 7.461, 11.866], [3.715, 5.56, 10.058], [2.613, 5.385, 7.694], [9.199, 6.216, 10.172], [7.86, 4.992, 8.255], [8.038, 2.604, 7.436], [3.432, 4.901, 13.696], [3.978, 0.631, 5.854], [2.709, 4.539, 6.31], [10.201, 7.265, 12.547], [2.354, 5.878, 10.95], [3.137, 3.019, 6.607], [5.168, 0.045, 8.151], [8.206, 8.943, 8.478], [1.081, 9.884, 9.803], [0.126, 0.5, 6.236], [1.202, 4.577, 5.717], [2.591, 0.856, 8.023], [4.201, 9.874, 13.317], [9.595, 8.329, 7.899], [6.825, 8.054, 6.16], [0.287, 5.141, 14.178], [2.78, 1.459, 6.522], [5.774, 8.587, 10.101], [8.992, 4.563, 5.915], [8.984, 6.58, 11.764], [10.44, 6.802, 5.925], [5.772, 1.246, 14.126], [10.389, 5.257, 6.398], [2.111, 9.05, 10.748], [3.793, 6.082, 8.534], [7.452, 1.784, 16.4], [9.556, 3.606, 9.938], [6.652, 2.338, 15.06], [3.939, 5.173, 5.422], [8.042, 10.459, 7.912], [7.034, 8.044, 7.789], [0.086, 0.824, 7.849], [4.993, 6.322, 7.491], [9.786, 8.22, 6.284], [7.77, 4.099, 6.905], [8.251, 9.118, 10.074], [9.235, 4.966, 9.124], [4.571, 9.174, 9.165], [6.305, 4.276, 6.247], [5.329, 0.082, 6.528], [0.447, 3.257, 10.725], [7.97, 1.132, 6.8], [10.423, 5.112, 8.032], [3.73, 7.843, 8.647], [4.725, 4.966, 17.742], [10.061, 3.562, 19.916], [5.782, 7.042, 23.547], [2.268, 1.758, 18.873], [4.76, 1.829, 17.954], [4.554, 3.577, 19.964], [2.148, 0.738, 14.279], [2.669, 5.341, 15.038], [8.544, 1.79, 21.785], [1.824, 8.787, 23.173], [4.411, 0.038, 22.074], [2.187, 8.598, 14.765], [9.658, 3.54, 22.074], [5.821, 5.26, 19.459], [5.823, 5.285, 21.591], [9.919, 3.378, 15.75], [6.984, 6.862, 18.991], [7.11, 3.595, 19.022], [8.224, 7.036, 23.599], [2.972, 0.038, 23.598], [3.295, 5.288, 21.786], [4.754, 0.019, 19.91], [0.531, 7.04, 23.545], [1.623, 9.58, 17.826], [5.782, 3.538, 23.549], [0.574, 8.786, 21.588], [2.972, 3.538, 23.601], [1.824, 5.288, 23.173], [8.223, 0.037, 23.598], [7.076, 8.787, 23.175], [4.127, 8.692, 18.14], [1.824, 1.786, 23.174], [1.538, 7.124, 18.703], [0.572, 5.288, 21.587], [6.732, 7.12, 16.122], [0.396, 1.794, 19.435], [4.666, 6.928, 20.016], [3.295, 1.789, 21.785], [8.546, 8.787, 21.784], [8.544, 5.289, 21.783], [0.268, 8.696, 19.211], [5.404, 3.308, 15.466], [2.635, 2.931, 16.252], [9.742, 1.669, 17.789], [8.223, 3.539, 23.601], [5.822, 1.78, 21.591], [2.35, 7.882, 16.871], [0.572, 1.779, 21.589], [5.516, 5.502, 15.904], [7.486, 0.668, 19.324], [7.075, 1.786, 23.175], [5.644, 8.623, 19.437], [5.386, 8.804, 16.239], [0.409, 5.449, 19.378], [3.395, 3.359, 18.048], [8.558, 3.5, 17.352], [4.409, 3.539, 22.078], [5.995, 1.879, 19.509], [2.972, 7.037, 23.599], [5.823, 8.786, 21.591], [10.141, 0.014, 19.936], [9.661, 0.039, 22.072], [7.075, 5.288, 23.176], [3.295, 8.788, 21.784], [0.532, 3.54, 23.543], [4.41, 7.04, 22.074], [5.782, 0.039, 23.547], [0.531, 0.038, 23.545], [1.92, 7.41, 10.6], [9.53, 3.74, 13.664], [9.786, 7.056, 19.973], [9.661, 7.038, 22.072], [9.309, 8.737, 17.83], [3.491, 0.155, 18.083], [6.644, 9.285, 17.73], [1.7, 4.472, 18.188], [7.718, 2.943, 14.027], [8.221, 6.935, 17.448], [7.372, 4.782, 16.49], [8.278, 0.095, 17.706], [4.163, 7.19, 16.141], [0.865, 6.812, 16.092], [6.439, 9.309, 14.636], [0.71, 1.286, 15.924], [3.7, 1.99, 14.835], [9.572, 5.284, 17.848], [4.098, 10.406, 16.172], [1.04, 4.718, 16.067], [6.54, 5.054, 12.754], [1.096, 6.919, 13.942]]}, "structure_after_r2SCAN": {"cell_angstrom": [10.5, 10.5, 29.0], "elements": "O O O O Si O O Si O O O Si O O Si O O Si O O O O O O O O O O Si O Si O Si O O Si O Si O O O O Si O Si O O Si O O Si Si Si O O Si O O O O O Si Si O Si Si O Si Si Si O O O O O O O O O O O Hf Hf O Hf Hf O O O O O O O O O O O O O Hf O Hf O Hf O O O Hf O O O O Hf O O O O O Hf O Hf O Hf Hf Hf Hf Hf Hf Hf Hf O O O Hf Hf O O Hf O O O Hf O Hf O Sc O O O Sc O Sc O O O Ag Sc O O Sc Ag Sc", "tags": "101111010100111100110011010010011000100010010101010101110000000101001001112111112221212111222121222222121211122211112212112111112122122222221112111111111111111111", "positions_angstrom": [[1.232, 2.067, 9.906], [8.316, 8.392, 5.577], [5.209, 5.564, 13.562], [1.959, 9.191, 12.274], [2.72, 9.654, 13.67], [8.455, 5.052, 12.523], [6.318, 6.711, 5.399], [5.798, 10.041, 13.477], [1.421, 1.264, 5.653], [3.51, 9.729, 10.246], [6.534, 1.057, 6.078], [5.37, 5.598, 6.09], [2.746, 6.004, 12.48], [3.817, 3.477, 12.609], [6.97, 8.706, 11.045], [1.307, 4.651, 10.71], [9.181, 1.003, 5.719], [1.27, 0.757, 8.95], [6.6, 9.899, 12.086], [0.035, 2.738, 12.166], [0.269, 9.429, 5.854], [5.67, 9.144, 5.886], [7.392, 7.349, 11.804], [3.714, 5.554, 10.048], [2.613, 5.385, 7.694], [9.145, 6.155, 10.225], [7.86, 4.992, 8.255], [8.038, 2.604, 7.436], [3.745, 4.939, 13.278], [3.978, 0.631, 5.854], [2.709, 4.539, 6.31], [9.975, 7.216, 12.589], [2.327, 5.882, 10.889], [3.137, 3.019, 6.607], [5.168, 0.045, 8.151], [8.206, 8.943, 8.478], [1.06, 9.888, 9.804], [0.126, 0.5, 6.236], [1.202, 4.577, 5.717], [2.591, 0.856, 8.023], [4.326, 9.336, 13.398], [9.595, 8.329, 7.899], [6.825, 8.054, 6.16], [0.507, 4.934, 13.859], [2.78, 1.459, 6.522], [5.731, 8.54, 10.033], [8.992, 4.563, 5.915], [8.789, 6.478, 11.799], [10.44, 6.802, 5.925], [5.586, 1.118, 13.93], [10.389, 5.257, 6.398], [2.105, 9.008, 10.682], [3.793, 6.082, 8.534], [7.402, 1.595, 16.141], [9.552, 3.588, 9.911], [6.617, 2.139, 14.812], [3.939, 5.173, 5.422], [8.042, 10.459, 7.912], [7.034, 8.044, 7.789], [0.086, 0.824, 7.849], [4.993, 6.322, 7.491], [9.786, 8.22, 6.284], [7.77, 4.099, 6.905], [8.219, 9.064, 10.073], [9.235, 4.966, 9.124], [4.548, 9.166, 9.12], [6.305, 4.276, 6.247], [5.329, 0.082, 6.528], [0.44, 3.232, 10.697], [7.97, 1.132, 6.8], [10.423, 5.112, 8.032], [3.691, 7.842, 8.604], [4.697, 4.695, 17.471], [10.04, 3.276, 19.616], [5.775, 6.747, 23.281], [2.242, 1.526, 18.673], [4.723, 1.51, 17.656], [4.511, 3.282, 19.684], [2.474, 0.709, 13.952], [3.132, 4.68, 14.752], [8.537, 1.495, 21.519], [1.817, 8.492, 22.908], [4.404, -0.257, 21.808], [1.967, 8.579, 14.662], [9.651, 3.245, 21.808], [5.778, 4.968, 19.185], [5.815, 4.99, 21.325], [9.948, 3.309, 15.552], [6.938, 6.591, 18.755], [7.077, 3.329, 18.768], [8.216, 6.741, 23.334], [2.965, -0.257, 23.332], [3.288, 4.994, 21.52], [4.759, -0.264, 19.658], [0.524, 6.745, 23.28], [1.567, 9.414, 17.723], [5.775, 3.243, 23.283], [0.567, 8.491, 21.322], [2.965, 3.243, 23.335], [1.816, 4.993, 22.907], [8.216, -0.258, 23.332], [7.069, 8.492, 22.909], [4.098, 8.309, 17.972], [1.817, 1.491, 22.908], [1.469, 6.899, 18.401], [0.565, 4.994, 21.321], [6.695, 6.9, 15.869], [0.342, 1.498, 19.154], [4.63, 6.597, 19.777], [3.288, 1.494, 21.519], [8.539, 8.492, 21.518], [8.536, 4.994, 21.518], [0.192, 8.436, 18.955], [5.41, 3.181, 15.152], [2.555, 2.628, 16.003], [9.722, 1.398, 17.476], [8.216, 3.244, 23.335], [5.815, 1.485, 21.326], [2.409, 7.781, 16.631], [0.565, 1.484, 21.324], [5.478, 5.291, 15.612], [7.515, 0.49, 18.966], [7.068, 1.491, 22.91], [5.622, 8.288, 19.207], [5.383, 8.534, 16.02], [0.415, 5.207, 19.099], [3.371, 3.072, 17.796], [8.56, 3.308, 17.157], [4.402, 3.244, 21.812], [5.968, 1.59, 19.227], [2.965, 6.742, 23.333], [5.816, 8.491, 21.325], [10.075, -0.262, 19.697], [9.654, -0.256, 21.806], [7.068, 4.993, 22.91], [3.288, 8.493, 21.518], [0.525, 3.245, 23.277], [4.403, 6.745, 21.809], [5.775, -0.256, 23.281], [0.524, -0.257, 23.28], [1.842, 7.377, 10.484], [9.507, 3.669, 13.556], [9.756, 6.78, 19.725], [9.653, 6.744, 21.806], [9.27, 8.478, 17.517], [3.443, -0.133, 17.949], [6.593, 9.029, 17.543], [1.706, 4.24, 17.89], [7.688, 2.703, 13.761], [8.179, 6.682, 17.214], [7.367, 4.563, 16.275], [8.209, -0.148, 17.315], [4.101, 6.945, 15.782], [1.152, 6.472, 15.784], [6.631, 9.424, 14.708], [0.938, 0.881, 15.868], [3.648, 2.332, 14.318], [9.514, 5.086, 17.654], [3.772, 9.785, 16.064], [1.243, 4.42, 15.739], [6.354, 4.074, 12.164], [1.021, 6.871, 13.755]]}, "run_times": ["melt and quench of 2 cells with the learned potential PET-MAD, 64 runs (162 atoms): 1,986 to 4,595 s each on 4 vCPUs (AMD EPYC, Intel Xeon).", "r²SCAN relaxation, 125 runs (162 atoms): 136 to 668 s each on 16 vCPUs (AMD EPYC, Intel Xeon).", "HSE06 single point, 4 runs (162 atoms): 524 to 683 s each on 16 vCPUs (AMD EPYC)."]}